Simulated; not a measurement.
{"formula": "ZnSnP2", "space_group": "I-42d", "property": "point defect", "of": {"defect": "C on P's site"}, "method": {"name": "HSE06 supercell at one k-point, with the atoms held where r²SCAN left them after a search in PBEsol, and corrected for its size", "program": "VASP 6.6.1, with our DFT code for the band gap and the permittivities, and pydefect 0.10.1 for the correction", "known_error": "Only two deep acceptors' levels were checked, which were 0.06 and 0.13 eV deeper than measured."}, "notes": ["Charges from +1 to −1 were calculated, in a supercell of 48 atoms whose images lie 10.6 Å apart. There, at one mean-value k-point, away from Γ, VASP relaxed eight defect structures with PBEsol, and then, with r²SCAN, the best at each charge that the defect held. A relaxation stops, often at its first step in the second functional, once it is predicted to gain under 4 meV more in the first or 8 meV in the second, and that gain is counted. One that runs out of steps may have up to 50 meV left. The size correction (after Kumagai and Oba) uses a static permittivity of 12.7 to 13.0 by axis.", "Only the nearest neighbours are listed, so longer bonds may be left out.", "A shallow level's depth isn't the hybrid's own, since the model takes its mass and permittivity from the study in r²SCAN.", "The remaining notes are on the crystal's structure and ground state.", "The gap in r²SCAN is typically 20 to 30% too narrow, by our tests."], "values": {"host_band_gap_eV": 1.67, "stable_charges": [0, -1], "transition_levels": [{"charges": "0/-1", "above_valence_band_eV": 0.04, "below_conduction_band_eV": 1.63, "kind": "shallow acceptor"}]}, "structure": {"cell": {"a": 5.65, "c": 11.325}, "sites": [["Zn", "4a", 0, 0, 0], ["Sn", "4b", 0, 0, 0.5], ["P", "8d", 0.2283, 0.25, 0.125]], "relaxed_in": "r²SCAN", "starting_structure": "a calculated one from the Materials Project"}, "ground_state": {"method": "r²SCAN", "program": "our DFT code", "energy_above_hull_meV_per_atom": 0, "magnetic_order": "none"}, "notes_on_the_results": {"notes": ["VASP then ran HSE06 on two of the defect's structures and on the perfect cell, with the atoms held. Those are the states that were stable in r²SCAN or might become so, and the hybrid hasn't tested any other charge. The valence-band top is the perfect cell's highest level, moved by r²SCAN's step from its k-point to the true top, and the gap of 1.7 eV is HSE06's by our DFT code. These values leave out spin–orbit coupling, which narrows the ground state's gap by 0.02 eV.", "As the Fermi level rises through the gap, the defect's charge goes from 0 to −1. (0/−1) is shallow: no deeper state of its hole was found, and a hydrogen-like model with a calculated band mass of 0.49 free-electron masses binds it by roughly 0.041 eV. No positive state was found to be stable in the gap.", "Counting from the valence-band top, the study from r²SCAN's energies, in the same gap, has (0/−1) shallow, about 0.041 eV from the valence-band top by a hydrogen-like model.", "At a charge of −1, it has 2 Zn at 2.06 Å and 2 Sn at 2.18 Å, where P had 2 Zn at 2.38 Å and 2 Sn at 2.52 Å."]}, "run_times": {"this_property": ["Our DFT code, r²SCAN single point (8 atoms, 75 k-points): 4 s on 4 vCPUs (AMD EPYC 9R45).", "Our DFT code, HSE06 single point with band energies (8 atoms, 75 k-points, bands at 2 k-points): 29 s on 16 vCPUs (AMD EPYC).", "Our DFT code, r²SCAN single point with band energies (8 atoms, 5×5×5 k-mesh, bands at 4 k-points): 10 s on 4 vCPUs (AMD EPYC).", "Our DFT code, r²SCAN DFPT Γ-point phonons, permittivity and Born charges with their ground state (8 atoms, 147 k-points, 8×8×8 k-mesh for the density and further k-points of its own for the field's response): 30 s on 16 vCPUs (AMD EPYC).", "pydefect, finite-size charge corrections, 8 runs: 2 to 3 s each on 4 vCPUs, summing to 19 s.", "Its runs, timed or not, include those on the perfect crystal, and the semilocal search for the defect's structures."]}}